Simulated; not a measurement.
{"formula": "KNaAl2O(AsO4)2", "space_group": "Pnma", "property": "elastic stiffness", "method": {"name": "r²SCAN, from the stresses under strains of about 1% with the atoms relaxed, at 0 K", "program": "dft", "known_error": "In our tests of r²SCAN on semiconductors and insulators without moments, the bulk modulus was typically 6% from the measured one (167 crystals), and the shear modulus 4%, mostly too high (57)."}, "notes": ["The constants are the independent ones, in Voigt's notation, with x along a and y in the plane of a and b.", "The first three moduli are a polycrystal's, as Hill's means of Reuss's and Voigt's bounds, and they give the sound speeds and the Debye temperature. The hydrostatic bulk modulus is a single crystal's, in the limit of zero pressure. The minimum conductivity is Cahill's estimate of what vibrations alone would carry in the same solid fully disordered, at high temperature, and isn't the crystal's.", "An elastically stable crystal can still have unstable vibrations.", "The remaining notes are on the crystal's structure and ground state.", "The gap in r²SCAN is typically 20 to 30% too narrow, by our tests."], "values": {"bulk_modulus_GPa": 70.9, "shear_modulus_GPa": 42.3, "young_modulus_GPa": 106, "poisson_ratio": 0.25, "elastically_stable": true, "elastic_constants_GPa": {"C11": 166, "C12": 58.9, "C13": 30.8, "C22": 207, "C23": 27.3, "C33": 87.0, "C44": 27.3, "C55": 31.3, "C66": 53.2}, "density_g_per_cm3": 3.53, "hydrostatic_bulk_modulus_GPa": 64.7, "bulk_modulus_bounds_GPa": [64.7, 77.2], "shear_modulus_bounds_GPa": [39.4, 45.3], "universal_anisotropy_index": 0.94, "bulk_over_shear_modulus": 1.68, "young_moduli_along_x_y_z_GPa": [143, 183, 79.9], "linear_compressibilities_along_x_y_z_per_TPa": [3.32, 2.63, 9.49], "longitudinal_sound_speed_km_per_s": 6.01, "transverse_sound_speed_km_per_s": 3.46, "mean_sound_speed_km_per_s": 3.85, "debye_temperature_K": 489, "minimum_lattice_thermal_conductivity_W_per_m_K": 1.3}, "structure": {"cell": {"a": 8.256, "b": 5.515, "c": 16.95}, "sites": [["K", "4c", 0.0497, 0.25, 0.231], ["Na", "4c", 0.0797, 0.25, 0.6337], ["Al", "4a", 0, 0, 0], ["Al", "4c", 0.2187, 0.25, 0.4399], ["As", "4c", 0.1908, 0.25, 0.8516], ["As", "4c", 0.3306, 0.25, 0.0591], ["O", "4c", 0.0146, 0.25, 0.4824], ["O", "4c", 0.0424, 0.25, 0.924], ["O", "4c", 0.0996, 0.25, 0.7656], ["O", "4c", 0.3345, 0.25, 0.1559], ["O", "4c", 0.4425, 0.25, 0.4359], ["O", "8d", 0.188, 0.5037, 0.3666], ["O", "8d", 0.2282, -0.0012, 0.0258]], "relaxed_in": "r²SCAN", "starting_structure": "a measured one from the Crystallography Open Database"}, "ground_state": {"method": "r²SCAN", "program": "dft", "energy_above_hull_meV_per_atom": 9, "magnetic_order": "none"}, "run_times": {"this_property": ["r²SCAN relaxation in a fixed cell for the elastic constants, 7 runs (60 atoms, 24 k-points): from 33 s (2 steps) to 1.8 min (6 steps) on 16 vCPUs (Intel Xeon), summing to 9.6 min."]}}